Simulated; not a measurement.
{"material": "A free film of wurtzite (P6₃mc) ZnO with (11-20) faces, 10 layers of cations thick, at its crystal's own lattice, with 3 × (H2O taken up) on each face of the cell", "series": ["A free film of wurtzite (P6₃mc) ZnO with (11-20) faces, 10 layers of cations thick, at its crystal's own lattice, with both faces ended alike. What changes is the ending.", "A free film of wurtzite (P6₃mc) ZnO with (11-20) faces, 10 layers of cations thick, at its crystal's own lattice, with n × (H2O taken up) on each face of the cell. What changes is the number n.", "A free film of a compound in the phase wurtzite (P6₃mc) with (11-20) faces, 10 layers of cations thick, at its crystal's own lattice, with 3 × (H2O taken up) on each face of the cell. What changes is the compound."], "method": "Plane-wave PAW DFT in VASP 6.6.1, with static nuclei and a 600 eV cutoff, on a neutral periodic film of Zn20O26H12 with 14 Å of vacuum and a dipole correction. It was cut from the crystal's r²SCAN+rVV10 structure (indexed on a cell of 3.231, 3.231 and 5.200 Å at 90.0°, 90.0° and 120.0°), with a face of 5.200 × 5.596 Å at 90.0°. Energies are on a 2×3 k-mesh that is shifted off Γ. Levels are on a 4×4 one with Γ, which can miss a band's edge, and so are HSE06's energies, as differences from r²SCAN+rVV10's. One-shot HSE06 is HSE06's energy and levels on r²SCAN+rVV10's orbitals, without self-consistency. There is no vibrational energy, substrate or electrode. The learned potential PET-MAD, with an electrostatic term of ours, relaxed 906 arrangements of a face on 2 cuts of the crystal, with the inside held, and then 64 whole films. With its steps, r²SCAN+rVV10 relaxed 5 structures, and this is the lowest that keeps the phase. The others ended +0.09, +0.37, +0.38 and +0.41 eV from it. No larger cell was searched, and no other phase unless the film fell into it. Every atom was free, with no symmetry. The other functionals' values are single points on that structure and on its crystal's. By our own marks, a film keeps its phase if at most a twentieth of its middle layers' bonds break, as few are new, and as vectors they lie within 0.28 Å of the crystal's on average. A bond that moves by over 1.2 Å counts as broken.", "known_errors": ["r²SCAN+rVV10's adsorption energies of water, with no vibrations, against 10 heats measured on oxides' powders: 39% off on average (our mark is 25%), and 10 are too large in size; the changes between them are 59% off (mark 50%), and 26 of 33 go the right way. This missed our marks.", "r²SCAN+rVV10's adsorption energies of water and ammonia, with no vibrations, against 6 from thermal desorption off single faces of TiO2 and MgO: 24% off on average (our mark is 25%), and 5 are too large in size; the changes between them are 40% off (mark 50%), and 6 of 6 go the right way. This met our marks.", "r²SCAN+rVV10's surface energies with water, against 7 measured on powders: 62% off on average (our mark is 25%), and 0 are too large in size; the changes between them are 92% off (mark 50%), and 13 of 17 go the right way. This missed our marks.", "The crystals' ionisation energies in HSE06, one-shot or self-consistent, against 9 from photoemission on oxides and GaN: 7% off on average (our mark is 10%), and 3 are too large in size; the changes between them are 71% off (mark 50%), and 24 of 27 go the right way. This missed our marks.", "A search with twice the effort, from another seed, found a lower form, by over 0.02 J/m², in 3 of 34 films with an ending or moved ions that keep their phase. The largest gain was 0.09 J/m², or 8% of their mean surface energy.", "The records give the forms so found, but a film with no such start may have missed as much.", "With hydrogen on the faces, the levels depend on which of several nearly tied arrangements is lowest. In 33 of our first 94 watered films with several forms, those within 0.1 eV of each other differed by over 0.5 eV in the vacuum's step, and by up to 1.9 eV, or 30% of an ionisation energy.", "In PBEsol, Quantum ESPRESSO's energies for each area differ from VASP's by 1.1% on average, in 82 of our bare films.", "On average over the 27 of our bare ZnO films that had both, one-shot HSE06 differs from self-consistent HSE06 by 0.4% in the energy for each area, +0.32 eV (+5.0%) in the ionisation energy and +0.09 eV (+3.4%) in the gap."], "doubts": ["It was cut through a plane of cations, which left at least one face grooved or stepped, with its outer plane only partly filled. Its layers here are equal groups of cations in order of their heights as cut, and one may span two planes.", "Some of these results are doubtful; see the notes after them."], "thickness_at_the_crystal's_density_nm": 1.62, "r²SCAN+rVV10_phase": "Of the 48 bonds that its middle has as cut, it has broken 0, and it has made 0 new. As vectors they lie 0.02 Å from the crystal's. The coordination there is 4.0. So it keeps its phase.", "energies": {"about": "The film's energy over that of its crystal and the gases, for the area of its two faces, so it's their mean. The cell takes up 6 H2O, as free molecules at 0 K.", "surface_energy_J_per_m2": {"r²SCAN+rVV10": -0.649, "r²SCAN": -0.63, "PBEsol": -0.651, "LDA": -1.066, "one-shot HSE06": -0.513}, "the_compound's_usual_phase": "wurtzite (P6₃mc)", "the_film's_energy_over_that_phase's_crystal_and_the_gases_meV_per_cation": {"r²SCAN+rVV10": -117.9, "r²SCAN": -114.4, "PBEsol": -118.3, "LDA": -193.7, "one-shot HSE06": -93.1}, "coverage": "10.31 × (H2O taken up) per nm²", "energy_of_the_change_from_the_bare_film_eV": {"for": "each (H2O taken up)", "r²SCAN+rVV10": -1.21, "r²SCAN": -1.087, "PBEsol": -1.028, "LDA": -1.383, "one-shot HSE06": -0.94, "methods_agree_on_the_sign": "yes"}}, "r²SCAN+rVV10_stress": {"about": "The film's stress beyond its crystal's, as the mean of its two faces. It's positive where a face would shrink, and x is along the cell's first axis.", "surface_stress_N_per_m": {"xx": -0.15, "yy": 0.2, "xy": 0.0}}, "r²SCAN+rVV10_polarisation": {"cations'_mean_shift_against_the_anions_along_x_y_and_the_normal_A": {"in_the_crystal": [0.624, 0.0, 0.0], "in_the_film's_middle": [0.626, 0.0, 0.0]}, "about_that_shift": "The film's is the crystal's, plus the mean change in each middle cation's offset from the centre of the 5 anions that are its nearest in the unstrained crystal.", "that_shift_in_the_middle_along_the_crystal's_as_percent_of_it": 100}, "levels_eV": {"the_top's_vacuum_over_the_bottom's": {"r²SCAN+rVV10": 0.01, "r²SCAN": 0.01, "PBEsol": 0.01, "LDA": 0.01}, "about_the_edges": "Against the vacuum beside each face. The film's own edges are its last filled and first empty levels, wherever in the film they lie. The crystal's edges are those of the bulk, placed by the mean potential at the middle layers' cations, so they leave out surface states and confinement.", "the_film's_own_edges": {"r²SCAN+rVV10": {"top": {"ionisation_energy": 5.65, "electron_affinity": 4.01}, "bottom": {"ionisation_energy": 5.64, "electron_affinity": 4.0}, "gap": 1.64}, "one-shot HSE06": {"top": {"ionisation_energy": 6.72, "electron_affinity": 3.71}, "bottom": {"ionisation_energy": 6.71, "electron_affinity": 3.71}, "gap": 3.01}}, "the_crystal's_edges": {"r²SCAN+rVV10": {"top": {"ionisation_energy": 5.59, "electron_affinity": 4.4}, "bottom": {"ionisation_energy": 5.58, "electron_affinity": 4.4}, "gap": 1.19}, "one-shot HSE06": {"top": {"ionisation_energy": 6.65, "electron_affinity": 4.07}, "bottom": {"ionisation_energy": 6.64, "electron_affinity": 4.06}, "gap": 2.58}}, "change_in_the_crystal's_ionisation_energy_from_the_bare_film_as_the_faces'_mean": {"r²SCAN+rVV10": -0.67, "one-shot HSE06": -0.66, "methods_agree_on_the_sign": "yes"}}, "r²SCAN+rVV10_structure": {"about": "Coordinations are Hoppe's effective ones, with their weighted bond lengths. An anion's charge is Bader's, with its hydrogens'. A face's anions are those down to 1.2 Å under its outer layer of cations.", "space_group_within_0.05_A": "P2_1", "its_cut_leaves_two_like_faces": true, "the_crystal": {"coordination": 4.0, "bond_A": 1.969, "bader_charge_e": 1.27, "anions": ["2 O on 4 cations at 1.97 Å, -1.27 e"]}, "layers_of_cations_from_the_top": {"coordination": [4.0, 4.0, 4.0, 4.0, 4.0, 4.0, 4.0, 4.0, 4.0, 4.0], "bond_A": [1.96, 1.963, 1.967, 1.968, 1.969, 1.969, 1.968, 1.967, 1.962, 1.96], "bader_charge_e": [1.3, 1.28, 1.28, 1.27, 1.27, 1.27, 1.27, 1.27, 1.28, 1.3]}, "each_face's_anions_and_any_foreign_ones_inside": {"top": ["1 O on 4 cations at 1.97 Å, -1.27 e", "1 OH on 1 cation at 1.93 Å, -0.69 e", "2 OH on 2 cations at 1.94 Å, -0.65 e", "1 OH on 3 cations at 2.03 Å, -0.65 e", "1 OH2 on 0 cations, -0.02 e"], "bottom": ["1 O on 4 cations at 1.96 Å, -1.27 e", "1 OH on 1 cation at 1.93 Å, -0.69 e", "2 OH on 2 cations at 1.94 Å, -0.65 e", "1 OH on 3 cations at 2.03 Å, -0.65 e", "1 OH2 on 0 cations, -0.02 e"]}, "cell_A": [[5.2, 0.0, 0.0], [0.0, 5.596, 0.0], [0.0, 0.0, 34.6]], "fractional_positions": {"H": "0.9009 0.0907 0.7982; 0.2475 0.9097 0.7685; 0.5481 0.9284 0.7676; 0.8758 0.7372 0.7518; 0.4361 0.4721 0.7431; 0.4202 0.7920 0.7113; 0.9188 0.2082 0.2888; 0.9346 0.5282 0.2569; 0.3757 0.2633 0.2482; 0.0487 0.0726 0.2324; 0.7480 0.0904 0.2315; 0.4008 0.9099 0.2018", "O": "0.9054 0.0451 0.7715; 0.4046 0.8182 0.7634; 0.3673 0.3216 0.7339; 0.8703 0.6292 0.7297; 0.8840 0.1583 0.6862; 0.3758 0.8470 0.6849; 0.3851 0.3335 0.6397; 0.8851 0.6609 0.6392; 0.3856 0.8330 0.5936; 0.8861 0.1645 0.5931; 0.3854 0.3335 0.5468; 0.8851 0.6658 0.5464; 0.3850 0.8341 0.5002; 0.8850 0.1668 0.4999; 0.3844 0.3351 0.4536; 0.8846 0.6674 0.4532; 0.3848 0.8362 0.4069; 0.8843 0.1677 0.4065; 0.3835 0.3397 0.3608; 0.8835 0.6670 0.3603; 0.8742 0.1534 0.3151; 0.3824 0.8422 0.3138; 0.3696 0.3713 0.2703; 0.8659 0.6788 0.2661; 0.9047 0.1822 0.2366; 0.4045 0.9555 0.2285", "Zn": "0.9899 0.3044 0.7370; 0.5108 0.1894 0.6879; 0.9850 0.8239 0.6870; 0.0060 0.3271 0.6404; 0.5077 0.6629 0.6395; 0.5068 0.1658 0.5933; 0.0059 0.8316 0.5931; 0.5054 0.6665 0.5467; 0.0056 0.3327 0.5467; 0.5054 0.1673 0.5001; 0.0053 0.8337 0.4999; 0.5049 0.6682 0.4534; 0.0047 0.3344 0.4533; 0.5046 0.1691 0.4070; 0.0056 0.8349 0.4067; 0.0062 0.3376 0.3605; 0.5045 0.6734 0.3596; 0.4834 0.1766 0.3131; 0.0093 0.8109 0.3121; 0.4884 0.6962 0.2630"}}, "notes_on_the_results": {"doubts": ["It lies on another cut of the crystal than the one that breaks the fewest bonds, on which it ended higher or left its phase. Like films may lie on either cut, and a difference between them can be mainly due to that.", "The bare film that its change counts from lies on another cut of the crystal, so that change includes rearranging the film from one cut to the other.", "Some of its molecules are on no cation, and can turn at little cost, so its levels and the vacuum's step are those of just one of many nearly tied arrangements."]}, "run_times": ["a crystal's r²SCAN+rVV10 relaxation in VASP, with steps from PET-MAD (4 atoms): 283 s on 8 vCPUs (AMD EPYC).", "a search of the faces with the learned potential PET-MAD, 6 runs (40 to 58 atoms): 157 to 534 s each on 16 vCPUs (AMD EPYC, Intel Xeon).", "a film's r²SCAN+rVV10 relaxation in VASP, with steps from PET-MAD (40 atoms): 1,732 s on 16 vCPUs (AMD EPYC).", "a film's r²SCAN+rVV10 relaxation in VASP, with steps from PET-MAD, 6 runs (58 atoms): 883 to 3,607 s each on 32 vCPUs (AMD EPYC, Intel Xeon).", "relaxations with the learned potential PET-MAD, 2 runs (58 atoms): 17 to 29 s each on 8 vCPUs (AMD EPYC, Intel Xeon).", "a film's single points in VASP, in r²SCAN+rVV10, r²SCAN, PBEsol and the LDA, with Bader's charges by critic2 (58 atoms): 1,098 s on 32 vCPUs (Intel Xeon).", "a film's one-shot HSE06 single point in VASP, after one in r²SCAN+rVV10 (58 atoms): 1,917 s on 32 vCPUs (Intel Xeon).", "a crystal's single points in VASP, in r²SCAN+rVV10, r²SCAN, PBEsol and the LDA, with Bader's charges by critic2, 2 runs (4 atoms): 226 to 258 s each on 8 vCPUs (AMD EPYC, Intel Xeon).", "a crystal's one-shot HSE06 single point in VASP, after one in r²SCAN+rVV10, 2 runs (4 atoms): 329 to 370 s each on 8 vCPUs (AMD EPYC, Intel Xeon).", "a film's single points in VASP, in r²SCAN+rVV10, r²SCAN, PBEsol and the LDA, with Bader's charges by critic2 (40 atoms): 843 s on 16 vCPUs (Intel Xeon).", "a film's one-shot HSE06 single point in VASP, after one in r²SCAN+rVV10 (40 atoms): 1,879 s on 16 vCPUs (AMD EPYC).", "a molecule's r²SCAN+rVV10 relaxation in VASP, and its single points in the other functionals (3 atoms): 457 s on 16 vCPUs (AMD EPYC)."]}